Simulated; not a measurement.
{"formula": "TiW4", "space_group": "C2/m", "property": "orbital make-up of the electronic states", "method": {"name": "r²SCAN, with Löwdin's projections of the states", "program": "our DFT code", "known_error": "In our tests on 61 crystals, our DFT code and VASP agreed within 0.05 eV on a centre and 1 point on a share nine times in ten, but another choice of orbitals often changes a share by 10 to 60% of itself, and typically moves a centre by 0.1 eV, or by 0.3 for an early metal's d and 0.7 for a metal's p."}, "notes": ["Our DFT code projects the states on free atoms' orbitals, made orthogonal by Löwdin's method, and our own script averages over energy, so counts and shares are approximate.", "A shell's centre is the mean energy of the middle 80% of its filled states, over all its element's atoms, and its marks are the means around their 10% and 90% points. Its count includes its share of the bonds, so a formally empty shell has one too.", "Energies are from the Fermi level, and states are counted down to −17 eV. A shell may have gaps between its marks, so its centre is a mean and needn't be a level. Weight in a distant band can pull a mark far out, and the centre too.", "Densities of states are of both spins, and are converged to about 5%, except beside narrow peaks and in dips. Those at the Fermi level are averaged over about 0.1 eV, so beside a steep edge they take in its tail.", "The rest of the states lies in shells that aren't named, such as most elements' outer s, or in no orbital, as between the atoms. Most metals' empty p shells aren't projected on, so their neighbours' counts and shares take in part of that weight.", "These states are calculated without spin–orbit coupling, which would split W 5d."], "caution": "The crystal's structure or ground state is in some doubt; see the notes after the results.", "structure": {"cell": {"a": 12.998, "b": 4.473, "c": 2.756, "beta": 98.16}, "sites": [["Ti", "2a", 0, 0, 0], ["W", "4i", 0.1994, 0, 0.7912], ["W", "4i", 0.3992, 0, 0.591]], "relaxed_in": "r²SCAN", "starting_structure": "a calculated one from the Alexandria database"}, "values": {"filled_shells": {"Ti 3d": {"electrons_per_atom": 2.9, "centre_eV": -1.62, "lower_mark_eV": -4.0, "upper_mark_eV": -0.3}, "W 5d": {"electrons_per_atom": 5.0, "centre_eV": -2.6, "lower_mark_eV": -4.7, "upper_mark_eV": -0.8}}, "states_at_the_fermi_level_per_eV_per_atom": 0.55, "mean_states_per_eV_per_atom_in_ranges_from_the_fermi_level": {"−1.5 to 0 eV": 0.99, "−0.3 to 0 eV": 0.65, "0 to 0.3 eV": 0.51, "0 to 1.5 eV": 0.49}, "shares_at_the_fermi_level_percent": {"W 5d": 52, "Ti 3d": 31, "the rest": 18}, "states_at_the_fermi_level_per_eV_per_atom_of_its_element": {"Ti 3d": 0.85, "W 5d": 0.35}}, "ground_state": {"method": "r²SCAN", "program": "our DFT code", "energy_above_hull_meV_per_atom": 28, "magnetic_order": "antiferromagnetic", "kind_of_order_is_decided_in_this_method": false}, "notes_on_the_results": {"notes": ["Within 1.5 eV of the Fermi level the density of states, per eV and atom and averaged over about 0.1 eV, is highest (1.40) at −1.35 eV. It stays above half of that from −2.98 to −0.23 eV, which reaches beyond those 1.5 eV. Within 1.5 eV of the Fermi level it is lowest (0.40) at +0.75 eV.", "The remaining notes are on the crystal's structure and ground state.", "The crystal lies 28 meV per atom above another structure of this formula, one from our own calculations in space group R-3m.", "The magnetic order is undecided, since the lowest states are too close to rank with confidence. DFT often gives a metal weak moments that the real one lacks, so this one's may not be real."]}, "run_times": {"this_property": ["Our DFT code, r²SCAN single point with density of states (10 atoms, 390 k-points, 1,920-point k-mesh for the density of states, spin-polarised): 89 s on 16 vCPUs (AMD EPYC)."]}}